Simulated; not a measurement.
{"formula": "Sr3Ca2Ag4", "space_group": "C2/m", "property": "orbital make-up of the electronic states", "method": {"name": "r²SCAN, with Löwdin's projections of the states", "program": "our DFT code", "known_error": "In our tests on 61 crystals, our DFT code and VASP agreed within 0.05 eV on a centre and 1 point on a share nine times in ten, but another choice of orbitals often changes a share by 10 to 60% of itself, and typically moves a centre by 0.1 eV, or by 0.3 for an early metal's d and 0.7 for a metal's p."}, "notes": ["Our DFT code projects the states on free atoms' orbitals, made orthogonal by Löwdin's method, and our own script averages over energy, so counts and shares are approximate.", "A shell's centre is the mean energy of the middle 80% of its filled states, over all its element's atoms, and its marks are the means around their 10% and 90% points. Its count includes its share of the bonds, so a formally empty shell has one too.", "Energies are from the Fermi level, and states are counted down to −12 eV. A shell may have gaps between its marks, so its centre is a mean and needn't be a level. Weight in a distant band can pull a mark far out, and the centre too.", "Densities of states are of both spins, and are converged to about 5%, except beside narrow peaks and in dips. Those at the Fermi level are averaged over about 0.1 eV, so beside a steep edge they take in its tail.", "The empty d shells of Sr and Ca are projected on for the shares, and not for the counts.", "The d shells of Sr and Ca are wide enough to take in part of the neighbours' states, so their weight at the Fermi level can be too high."], "caution": "Some of these results are doubtful; see the notes after them.", "structure": {"cell": {"a": 11.823, "b": 4.651, "c": 10.635, "beta": 96.18}, "sites": [["Sr", "2a", 0, 0, 0], ["Sr", "4i", 0.3731, 0, 0.6146], ["Ca", "4i", 0.3244, 0, 0.2166], ["Ag", "4i", 0.0821, 0, 0.6065], ["Ag", "4i", 0.2907, 0, 0.9308]], "relaxed_in": "r²SCAN", "starting_structure": "a calculated one from the Alexandria database"}, "values": {"filled_shells": {"Ag 4d": {"electrons_per_atom": 9.9, "centre_eV": -5.04, "lower_mark_eV": -5.5, "upper_mark_eV": -4.6}}, "states_at_the_fermi_level_per_eV_per_atom": 0.66, "mean_states_per_eV_per_atom_in_ranges_from_the_fermi_level": {"−1.5 to 0 eV": 0.43, "−0.3 to 0 eV": 0.57, "0 to 0.3 eV": 0.74, "0 to 1.5 eV": 0.93}, "shares_at_the_fermi_level_percent": {"Sr 4d": 35, "Ca 3d": 21, "Ag 4d": 2, "the rest": 42}, "states_at_the_fermi_level_per_eV_per_atom_of_its_element": {"Sr 4d": 0.69, "Ca 3d": 0.64, "Ag 4d": 0.026}}, "ground_state": {"method": "r²SCAN", "program": "our DFT code", "energy_above_hull_meV_per_atom": 69, "magnetic_order": "none"}, "notes_on_the_results": {"notes": ["Within 1.5 eV of the Fermi level the density of states, per eV and atom and averaged over about 0.1 eV, is highest (1.24) at +1.10 eV. Within 1.5 eV of the Fermi level it is lowest (0.31) at −1.05 eV.", "The rest of the states lies in shells that aren't named, such as most elements' outer s, or in no orbital, as between the atoms. At the Fermi level it is so large that the named shells are a poor description. Most metals' empty p shells aren't projected on, so their neighbours' counts and shares take in part of that weight."]}, "run_times": {"this_property": ["Our DFT code, r²SCAN single point with density of states, 2 runs (9 atoms, 256 k-points, 1,575-point k-mesh for the density of states): 50 to 58 s each on 16 vCPUs (AMD EPYC).", "Of these, the runs added for the analysis of the shells (methods run: r²SCAN) used 13 vCPU-minutes.", "Of these, the runs added for the analysis of the Fermi level (methods run: r²SCAN) used 15 vCPU-minutes.", "A calculation may also rest on runs that weren't added for it."]}}